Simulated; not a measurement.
{"formula": "Ca4As2Te", "space_group": "Fd-3m", "property": "dielectric response", "method": {"name": "r²SCAN perturbation theory for the field, and r²SCAN+rVV10 finite displacements for the vibrations, at 0 K", "program": "dft", "known_error": "In our tests against measurements, in r²SCAN, electronic permittivities of main-group and closed-shell compounds were typically 4% too high (65 crystals), and static ones under 20 were 4% off (85, mostly measured at room temperature)."}, "notes": ["The indices and the reflectance, at normal incidence, hold well below the gap and above the vibrations, and the polarisability is by Clausius and Mossotti's relation.", "Tensors have x along a and y in the plane of a and b, and a Born tensor is that of the atom at its site's listed position, with a row for each direction of the field.", "The listed frequencies are harmonic, at Γ and transverse, with each degenerate set given once. Stability away from Γ wasn't calculated.", "The values leave out spin–orbit coupling.", "The remaining notes are on the crystal's structure and ground state.", "The gap in r²SCAN+rVV10 is typically 20 to 30% too narrow, by our tests."], "caution": "The crystal's structure or ground state is in some doubt; see the notes after the results.", "structure": {"origin_choice": 2, "cell": {"a": 12.483}, "sites": [["Ca", "32e", 0.2323, 0.2323, 0.2323], ["As", "16c", 0, 0, 0], ["Te", "8b", 0.375, 0.375, 0.375]], "relaxed_in": "r²SCAN+rVV10", "starting_structure": "a calculated one from the Alexandria database"}, "values": {"static_permittivity": 8.97, "electronic_permittivity": 5.17, "ionic_permittivity": 3.8, "refractive_index": 2.27, "principal_refractive_indices": [2.274, 2.274, 2.274], "birefringence": 0.0, "reflectance_below_the_gap": 0.151, "electronic_polarisability_Å3_per_formula_unit": 33.8, "static_permittivity_tensor": [[8.97, 0, 0], [0, 8.97, 0], [0, 0, 8.97]], "electronic_permittivity_tensor": [[5.17, 0, 0], [0, 5.17, 0], [0, 0, 5.17]], "born_charges_e": [{"site": "Ca", "mean": 1.91, "tensor": [[1.91, 0.08, 0.08], [0.08, 1.91, 0.08], [0.08, 0.08, 1.91]]}, {"site": "As", "mean": -2.71, "tensor": [[-2.71, -0.32, -0.32], [-0.32, -2.71, -0.32], [-0.32, -0.32, -2.71]]}, {"site": "Te", "mean": -2.23}], "infrared_active_frequencies_cm-1": [65, 139, 199, 218], "permittivity_that_each_adds": [0.8, 0.01, 2.89, 0.1], "other_optical_frequencies_cm-1": [59, 70, 117, 142, 154, 172, 182, 187, 191, 222, 243, 262], "highest_polar_longitudinal_frequency_cm-1": 252}, "ground_state": {"method": "r²SCAN+rVV10", "program": "dft", "energy_above_hull_meV_per_atom": 107, "magnetic_order": "none"}, "notes_on_the_results": {"notes": ["Of the 3.80 that the ions add to the mean permittivity, 2.89 comes from the vibration at 199 cm⁻¹ (kinetic energy 51% Ca and 48% As) and 0.80 from that at 65 cm⁻¹ (48% Te, 29% Ca and 24% As). The polar vibrations' mean frequency, weighted by what each adds and taken over inverse squares, is 119 cm⁻¹.", "The lowest optical vibration's kinetic energy is 62% As and 38% Ca, and the highest one's 100% Ca.", "The structure's symmetry forbids piezoelectricity.", "The remaining notes are on the crystal's structure and ground state.", "The crystal lies 107 meV per atom above another structure of this formula, one from our own calculations in space group I-42d."]}, "run_times": {"this_property": ["r²SCAN+rVV10 finite-difference Γ-point phonons with their ground state (14 atoms, 3×3×3 k-mesh): 51 s on 16 vCPUs (Intel Xeon).", "r²SCAN DFPT permittivity and Born charges with their ground state (14 atoms, 3×3×3 k-mesh, further k-points of its own for the field's response): 16 s on 16 vCPUs (Intel Xeon).", "Together these used 18 vCPU-minutes."]}}